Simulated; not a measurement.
{"formula": "Sr3CaGe2", "space_group": "Ibam", "property": "Bader charges", "method": {"name": "r²SCAN, with Bader's analysis of the density", "program": "our DFT code", "known_error": "In our tests on over 100 crystals, our DFT code's and VASP's mean charges of an element differed by 0.01 e in the median, and by about 0.3 e at most, in perchlorates, where our DFT code's match a calculation with all the electrons."}, "notes": ["Sites are numbered by element in the order of the structure's list, and are given only where an element's atoms differ by 0.05 e or more.", "A Bader charge is not an oxidation state: in a salt it's usually smaller, and in an alloy it also counts how the atoms share the space.", "Our own script averages the atoms' charges, and gives any maximum of the density on a bond between two like atoms of a non-metal or metalloid to those atoms."], "values": {"mean_charges_e": {"Sr": 1.28, "Ca": 1.27, "Ge": -2.56}, "charges_of_unlike_sites_e": {"Sr1": 1.24, "Sr2": 1.3}, "mean_basin_volumes_Å3": {"Sr": 24.7, "Ca": 16.0, "Ge": 57.5}}, "structure": {"cell": {"a": 7.453, "b": 15.444, "c": 7.129}, "sites": [["Sr", "4a", 0, 0, 0.25], ["Sr", "8j", 0.1928, 0.3107, 0], ["Ca", "4b", 0.5, 0, 0.25], ["Ge", "8j", 0.2313, 0.6135, 0]], "relaxed_in": "r²SCAN", "starting_structure": "a calculated one from the Alexandria database"}, "ground_state": {"method": "r²SCAN", "program": "our DFT code", "energy_above_hull_meV_per_atom": 68, "magnetic_order": "none"}, "notes_on_the_results": {"notes": ["The remaining notes are on the crystal's structure and ground state.", "At its size, the gap in r²SCAN is typically 20 to 40% too narrow, by our tests, and can be under half the real one."]}, "run_times": {"this_property": ["Our DFT code, r²SCAN single point with Bader charges (12 atoms, 96 k-points): 26 s on 4 vCPUs (AMD EPYC)."]}}